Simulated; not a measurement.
{"formula": "TaVSi2As2", "space_group": "P4mm", "property": "relaxed structure and formation energy", "method": {"name": "r²SCAN", "program": "dft", "known_error": "On compounds other than oxides and halides in our tests, it missed measured formation enthalpies by 0.06 eV per atom and volumes by 1.6% on average. Its competing phases and elements may have used any of our builds. Put on one zero, their energies agreed within 0.13 meV per atom in nine of ten, but about one magnetic run in fifty ended in another state."}, "notes": ["A learned potential took the relaxation's first steps, and DFT finished it. No distortion of lower symmetry was looked for, except any that an order of spins or orbitals brings, so the crystal may be unstable against one.", "The values with spin–orbit coupling rest on a further run, with no atom moved. All the others leave it out.", "The hull is built from a list of measured and predicted phases of these elements, in the same method. Most of those were relaxed by a learned potential and then loosely by DFT, which in a few left the potential's cell as it was.", "In our tests the cohesive energies of 22 transition metals missed by 0.4 eV per atom on average, and a compound carries its elements' errors in proportion.", "The states at the Fermi level are averaged over about 0.1 eV.", "A label such as As1 counts that element's sites, in the structure's order.", "Our list of phases has no other structure of this formula, so none was compared."], "values": {"formation_energy_eV_per_atom": -0.494, "energy_above_hull_meV_per_atom": 17, "cohesive_energy_eV_per_atom": 5.11, "band_gap_eV": 0.0, "states_at_fermi_level_per_eV_per_atom": 0.22, "unenhanced_sommerfeld_coefficient_mJ_per_K2_per_mol_of_atoms": 0.51, "density_g_per_cm3": 7.98, "volume_Å3_per_atom": 15.18, "magnetic_order": "none", "formation_energy_with_spin_orbit_eV_per_atom": -0.492, "band_gap_with_spin_orbit_eV": 0.0, "states_at_fermi_level_with_spin_orbit_per_eV_per_atom": 0.22, "dimensions_of_bonding": 3, "is_polar": true, "nearest_neighbours_Å": {"Si–Si": 2.44, "V–Si": 2.54, "V–As": 2.62, "Ta–Si": 2.65, "Ta–As": 2.67}, "neighbours": {"Ta": "4 Si at 2.65 Å, 5 As (4 at 2.67 and 1 at 2.82 Å) and 4 Ta at 3.45 Å", "V": "4 Si at 2.54 Å and 5 As (4 at 2.62 and 1 at 2.69 Å)", "Si": "4 Si at 2.44 Å, 2 V at 2.54 Å and 2 Ta at 2.65 Å", "As1": "4 V at 2.62 Å, 1 Ta at 2.82 Å and 4 As at 2.99 Å", "As2": "4 Ta at 2.67 Å, 1 V at 2.69 Å and 4 As at 2.99 Å"}, "shortest_distances_of_other_pairs_Å": {"V–V": 3.45}, "lowest_mixture_of_other_formulas": [{"formula": "TaSiAs", "space_group": "P4/nmm", "share_of_atoms": 0.5, "formation_energy_eV_per_atom": -0.547, "structure_is_from": "the Materials Project"}, {"formula": "VAs", "space_group": "Cmcm", "share_of_atoms": 0.222, "formation_energy_eV_per_atom": -0.658, "structure_is_from": "the Materials Project"}, {"formula": "VSi2", "space_group": "P6_222", "share_of_atoms": 0.167, "formation_energy_eV_per_atom": -0.464, "structure_is_from": "the Materials Project"}, {"formula": "SiAs", "space_group": "Cmc2_1", "share_of_atoms": 0.111, "formation_energy_eV_per_atom": -0.124, "structure_is_by_analogy": true}], "energy_above_that_mixture_meV_per_atom": 17}, "structure": {"cell": {"a": 3.447, "c": 7.664}, "sites": [["Ta", "1a", 0, 0, 0], ["V", "1b", 0.5, 0.5, 0.4925], ["Si", "2c", 0.5, 0, 0.7367], ["As", "1a", 0, 0, 0.3682], ["As", "1b", 0.5, 0.5, 0.1418]], "relaxed_in": "r²SCAN", "before_relaxation": {"source": "a calculated one from the Open Quantum Materials Database", "space_group": "P4mm", "cell": {"a": 3.458, "c": 7.712}, "sites": [["Ta", "1a", 0, 0, 0], ["V", "1b", 0.5, 0.5, 0.4935], ["Si", "2c", 0.5, 0, 0.7368], ["As", "1a", 0, 0, 0.3683], ["As", "1b", 0.5, 0.5, 0.1438]]}}, "notes_on_the_results": {"notes": ["Through its 5 As, Ta shares edges with 4 Ta and 4 V, and corners with 4 Ta (Ta–As–Ta 132°). Through its 5 As, V shares edges with 4 Ta and 4 V, and corners with 4 V (V–As–V 137°). That count leaves out Si.", "The formation energy is relative to bcc Ta, bcc V, diamond Si and black As (not its usual form).", "No lower state came from starting with parallel or opposed spins.", "It has no gap, as the valence and conduction bands overlap, by at least 0.54 eV.", "With spin–orbit coupling it has no gap, as the valence and conduction bands overlap by at least 0.48 eV. Without it there is none, as they overlap by at least 0.54 eV. The two overlaps come from different k-points, so a change in them needn't all be the coupling's."]}, "run_times": {"relaxation_and_ground_state": ["The learned potential PET-OMat, first guess at the structure, which DFT may not use (6 atoms): 7 s on 4 vCPUs (AMD EPYC).", "r²SCAN single point, 12 runs: from 7 s (6 atoms, 384 k-points, light settings) to 28 s (12 atoms, 192 k-points, spin-polarised, light settings) on 4 vCPUs (AMD EPYC), summing to 3.0 min.", "r²SCAN relaxation (6 atoms, 432 k-points, 5 steps): 17 s on 4 vCPUs (AMD EPYC).", "r²SCAN single point with band energies, 3 runs (6 atoms, 486 k-points): from 9 s (bands at 10 k-points) to 26 s (bands at 234 k-points) on 4 vCPUs (AMD EPYC), summing to 45 s.", "r²SCAN single point with band energies (6 atoms, 486 k-points, bands at 695 k-points): 13 s on 16 vCPUs (AMD EPYC).", "r²SCAN single point with density of states (6 atoms, 216 k-points, 1,728-point k-mesh for the density of states): 11 s on 4 vCPUs (AMD EPYC).", "r²SCAN+SOC single point with density of states (6 atoms, 216 k-points, 1,728-point k-mesh for the density of states): 15 s on 16 vCPUs (AMD EPYC).", "r²SCAN+SOC single point with band energies (6 atoms, 216 k-points, bands at 13 k-points): 16 s on 4 vCPUs (AMD EPYC).", "Together these used 26 vCPU-minutes."]}}